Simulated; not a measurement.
{"formula": "Ca2AuZn2P3", "space_group": "P6_3/mmc", "property": "Mössbauer parameters", "of": {"nucleus": "197Au"}, "method": {"name": "r²SCAN", "program": "dft", "known_error": "Those of linear gold(I) were 11 to 38% too small, and those of square-planar gold(III) up to 1.9 mm/s off, most of all where the measured one is near zero."}, "notes": ["Spin–orbit coupling is left out, which can move the gradients at and beside Au. In our tests it moved some heavy elements' by next to nothing, and Bi's in Bi₂Se₃ by over half.", "The line was fitted to shifts from −1.47 to +2.45 mm/s, so one outside that range may be further off."], "caution": "The crystal's structure or ground state is in some doubt; see the notes after the results.", "structure": {"cell": {"a": 4.14, "c": 21.458}, "sites": [["Ca", "4e", 0, 0, 0.1556], ["Au", "2c", "1/3", "2/3", 0.25], ["Zn", "4f", "1/3", "2/3", 0.5422], ["P", "2d", "1/3", "2/3", 0.75], ["P", "4f", "1/3", "2/3", 0.0736]], "relaxed_in": "r²SCAN", "starting_structure": "a calculated one, made by putting other elements into a structure from the Materials Project or the Crystallography Open Database and relaxing it with the learned potential PET-OMat"}, "values": {"sites": {"Au": {"isomer_shift_mm_per_s": null, "quadrupole_splitting_mm_per_s": 6.31, "Vzz_1e21_V_per_m2": 59.5, "asymmetry": 0, "Vzz_axis": "along c"}}}, "ground_state": {"method": "r²SCAN", "program": "dft", "energy_above_hull_meV_per_atom": 23, "magnetic_order": "none"}, "notes_on_the_results": {"notes": ["The parameters are for atoms at rest. Velocities are for the γ ray of 77.3 keV. The splitting has the sign of eQVzz, for the ground level's tabulated quadrupole moment Q of +547 mb (Stone, IAEA, INDC(NDS)-0833, 2021).", "At Au the isomer shift comes out as +3.88 mm/s.", "By Löwdin's projections in the DFT code, Au's d orbitals hold 9.59 electrons, and dxy + dx²−y² − (dxz + dyz)/2 − dz² is −0.07, with z along the axis of Vzz. These counts move charge from anions to cations, so they compare only between sites with like neighbours, and to about 0.03 electron. A positive imbalance makes Vzz more positive, but uneven p orbitals, which aren't counted, often outweigh it.", "The isomer shift is against a source in Pt, from the density at the nucleus by a straight line that is fitted to the measured shifts of 12 sites. It misses those by nearly a fifth of their range, so the shift isn't given as a value.", "The remaining notes are on the crystal's structure and ground state.", "The ground state's bands, in r²SCAN, touch or overlap only slightly, and that functional can close a real gap."]}, "run_times": {"this_property": ["r²SCAN single point with electric field gradients (16 atoms, 675 k-points): 80 s on 4 vCPUs (Intel Xeon).", "r²SCAN single point with electric field gradients on a coarser k-mesh as a check (16 atoms, 432 k-points): 26 s on 4 vCPUs (Intel Xeon).", "r²SCAN single point (16 atoms, 432 k-points): 11 s on 16 vCPUs (AMD EPYC).", "Together these used 10 vCPU-minutes."]}}